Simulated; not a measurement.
{"formula": "MnPtO4", "space_group": "I4_1md", "property": "effective masses", "method": {"name": "r²SCAN+U without spin–orbit coupling or phonons, as the bare bands' conductivity masses, averaged over each edge's carriers at 300 K", "program": "The DFT code and BoltzTraP2 26.3.1", "known_error": "We have no test on magnets, whose masses depend strongly on the functional and the U."}, "notes": ["A carrier's mass is the harmonic mean over directions.", "The distance to the next band is the least at one k-point, among the states within 0.1 eV of the edge.", "The masses are averaged over magnetic domains.", "The moments are held in their order, which a real crystal may have lost at 300 K. Another order, even of nearly the same energy, can halve or double a heavy mass.", "These masses can depend strongly on the U, and with the same U two codes differed by a quarter in one of our tests. Real carriers in such a crystal may hop as small polarons, which are left out.", "The remaining notes are on the crystal's structure and ground state.", "In our tests on oxides, the gap in r²SCAN with a U missed measured ones by 0.5 eV on average, and was about as often too wide as too narrow.", "r²SCAN+U can choose the wrong magnetic order, or give one to a crystal that really has none."], "caution": "Some of these results are doubtful; see the notes after them.", "structure": {"cell": {"a": 6.326, "c": 6.041}, "sites": [["Mn", "4a", 0, 0, 0], ["Pt", "4a", 0, 0, 0.4972], ["O", "8b", 0, 0.1896, 0.7584], ["O", "8b", 0, 0.1958, 0.2369]], "relaxed_in": "r²SCAN+U (U = 1.7 eV on Mn)", "starting_structure": "a calculated one from the Alexandria database"}, "values": {"electron_mass_mₑ": 0.55, "electron_masses_by_direction_mₑ": {"in the ab plane": 0.43, "along c": 1.4}, "electron_density_of_states_mass_mₑ": 0.59, "effective_density_of_conduction_states_at_300_K_per_cm3": 1.1e+19, "distance_to_the_next_conduction_band_of_its_spin_eV": 0.5, "hole_mass_mₑ": 2.6, "hole_masses_by_direction_mₑ": {"in the ab plane": 2.5, "along c": 2.8}, "hole_density_of_states_mass_mₑ": 3.5, "effective_density_of_valence_states_at_300_K_per_cm3": 1.6e+20, "distance_to_the_next_valence_band_of_its_spin_eV": 0.08}, "ground_state": {"method": "r²SCAN+U", "program": "dft", "energy_above_hull_meV_per_atom": 20, "magnetic_order": "antiferromagnetic"}, "notes_on_the_results": {"notes": ["The gap of these bands, 0.13 eV, is well under HSE06's, 1.27, but HSE06 can overstate the gaps of such compounds, so either may be the nearer.", "The real crystal may be a metal, without these band edges.", "The magnetic cell is twice as large as the crystal's primitive cell. That folds the bands, so the next band can be the same one, brought from another wavevector."]}, "run_times": {"this_property": ["r²SCAN+U single point with band energies, 7 runs (24 atoms, 384 k-points, spin-polarised): from 38 s (bands at 1 k-point) to 2.6 min (bands at 320 k-points) on 16 vCPUs (AMD EPYC), summing to 11 min.", "BoltzTraP2, band interpolation and Boltzmann transport (24 atoms, 12 bands, 625 irreducible k-points): 32 s on 4 vCPUs (AMD EPYC).", "Together these used 3.0 vCPU-hours."]}}